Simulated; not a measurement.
{"subject": "Segregation of Sb in place of Si to the coincidence interface of Si-terminated CoSi2(111) with Si-terminated 3C-SiC(111)", "series": ["Guests in place of Si at the coincidence interface of Si-terminated CoSi2(111) with Si-terminated 3C-SiC(111), in which the guest changes", "Sb in place of Si at the interfaces of CoSi2 (fluorite), in which the other material or the faces that meet changes"], "method": "Plane-wave PAW r²SCAN, at a cutoff of 510 eV, with no spin–orbit coupling, zero-point energy or entropy. The periodic cell has 212 sites and one guest for every 1.10 nm² of the interface, 11.3 Å from its images. Its size is fixed, and its second interface, whose atoms are held, is 12.5 Å away across the CoSi2. The learned potential PET-MAD proposed forms at the interface from 60 starts. r²SCAN relaxed 7 of those forms, mostly the likeliest to be lowest. The perfect crystal, in a cell of 96 sites, was searched likewise. Throughout, the perfect crystal included, the guest replaces one Si atom. It may prefer another sort of site, which isn't compared here. A guest beside a vacancy wasn't tried, and a large one may lie lower there. Nor was it tried on the sites of the SiC or inside that, where it may lie lower. Relaxations ran to 0.015 eV/Å, looser than the program's default, on 4 k-points with a Gaussian smearing of 0.25 eV. Each energy is a single point on 25 k-points, at a smearing of 0.15 eV, with a search for lower electronic states, extrapolated to no smearing. In those the program solves a few k-points and interpolates to the rest, which isn't its default, and the search's trials take a coarser mesh. The other cells' meshes are about as dense. The other methods are such single points on r²SCAN's lowest structures, scaled to their own volume of CoSi2: PBEsol (390 eV, lengths × 0.9993) and RPBE (390 eV, lengths × 1.0144). Neighbours are an element's atoms up to 1.25 times as far as its nearest. A segregation energy is a form's energy less that of the guest's lowest form in the perfect crystal, so a negative one means that the interface binds it. Whether the guest would dissolve or precipitate isn't tested.", "known_errors": "In our tests on 6 cases at interfaces, twice the area moved the lowest segregation energy by 0.04 eV on average (8% of the mean size, and at most 0.11 eV), and the change in the work of separation by 0.07 eV on average (8% of the mean size, and at most 0.18 eV). Harder searches on other potentials found a form over 0.05 eV lower, in the bulk or at the interface, in none of 20 random cases, and on the faces in 4 of 20. None of those tests had a compound wire or SiO2. ", "lab_check": "Too few measurements could be compared to pass or fail our segregation energies at interfaces. Against the only one, a loosely measured enthalpy at Al's interface with Al₂O₃, r²SCAN bound the guest too weakly, by 57% of the measured size.", "clean_interface": {"method": "r²SCAN", "surface_cells_of_wire_and_partner": [9, 13], "angle_between_their_shortest_lattice_vectors_deg": 13.9, "wire_strain_percent": 0, "partner_principal_strains_percent": [1.5, 1.5], "wire_thickness_A": 12.5, "partner_thickness_A": 10.2, "wire_atoms_in_a_full_layer": 27, "wire_atoms_added_at_the_interface": 0, "wires_outer_layers": [{"atoms": 27, "spacing_from_the_partners_first_layer_A": 2.81}], "pairs_across_the_interface": {"Co-C": {"shortest_A": 3.48}, "Co-Si": {"shortest_A": 2.53, "within_2.84_A": {"pairs_per_nm2": 5.4, "mean_A": 2.58}}, "Si-C": {"shortest_A": 2.94}, "Si-Si": {"shortest_A": 2.36, "within_2.66_A": {"pairs_per_nm2": 8.2, "mean_A": 2.46}}}, "a_layer_of_the_wire": "It has 3 planes, over which its values are means. The outermost plane is 2.18 Å from the partner's first layer.", "work_of_separation_J_m2": 2.98, "work_of_parting_one_layer_within_the_wire_J_m2": 3.09, "found_by": "learned potentials' searches over translations and the number of the wire's formula units, with the lowest forms relaxed in r²SCAN. The orientation and termination were chosen, and the interface was kept sharp."}, "in_the_perfect_crystal": [{"form": "in place of Si", "r²SCAN": {"site_without_the_guest": {"neighbours": "4 Co at a mean 2.30 Å and 6 Si at a mean 2.66 Å", "Voronoi_volume_A3": 13.5}, "guest_to_neighbours_A": {"Co": [2.4, 2.4, 2.4, 2.4], "Si": [2.75, 2.75, 2.75, 2.75, 2.75, 2.75]}, "guest_Voronoi_volume_A3": 15.0, "largest_move_of_the_host_A": 0.1, "guest_Bader_charge_e": 0.32, "guest_Hirshfeld_moment_muB": 0.0}, "PBEsol": {"guest_Hirshfeld_moment_muB": 0.0}, "RPBE": {"guest_Hirshfeld_moment_muB": 0.0}}], "at_the_interface": [{"form": "in place of Si, 1.1 Å from the plane (the roomiest site)", "such_places_per_nm2": 2.72, "r²SCAN": {"site_without_the_guest": {"neighbours": "3 Co at a mean 2.28 Å and 4 Si at a mean 2.50 Å", "Voronoi_volume_A3": 14.6}, "guest_to_neighbours_A": {"Co": [2.4, 2.41, 2.42], "Si": [2.46, 2.67, 2.69, 2.79], "C": [3.25, 3.26, 3.67]}, "guest_Voronoi_volume_A3": 16.7, "largest_move_of_the_host_A": 0.22, "guest_Bader_charge_e": -0.06, "guest_Hirshfeld_moment_muB": 0.0, "segregation_energy_eV": -0.43}, "PBEsol": {"guest_Hirshfeld_moment_muB": 0.0}, "RPBE": {"guest_Hirshfeld_moment_muB": 0.0}}, {"form": "in place of Si, 1.0 Å from the plane", "such_places_per_nm2": 2.72, "r²SCAN": {"site_without_the_guest": {"neighbours": "3 Co at a mean 2.25 Å, 4 Si at a mean 2.55 Å and 2 C at a mean 3.29 Å", "Voronoi_volume_A3": 13.8}, "guest_to_neighbours_A": {"Co": [2.39, 2.39, 2.42], "Si": [2.49, 2.6, 2.79, 2.87], "C": [2.92, 3.61]}, "guest_Voronoi_volume_A3": 16.0, "largest_move_of_the_host_A": 0.2, "guest_Bader_charge_e": -0.01, "guest_Hirshfeld_moment_muB": 0.0, "segregation_energy_eV": -0.27}}, {"form": "in place of Si, 2.3 Å from the plane", "such_places_per_nm2": 0.91, "r²SCAN": {"site_without_the_guest": {"neighbours": "4 Co at a mean 2.35 Å and 6 Si at a mean 2.64 Å", "Voronoi_volume_A3": 13.4}, "guest_to_neighbours_A": {"Co": [2.42, 2.47, 2.47, 2.47], "Si": [2.73, 2.73, 2.73, 2.79, 2.79, 2.8]}, "guest_Voronoi_volume_A3": 15.3, "largest_move_of_the_host_A": 0.15, "guest_Bader_charge_e": 0.27, "guest_Hirshfeld_moment_muB": 0.0, "segregation_energy_eV": -0.18}}, {"form": "in place of Si, 1.1 Å from the plane", "such_places_per_nm2": 2.72, "r²SCAN": {"site_without_the_guest": {"neighbours": "3 Co at a mean 2.19 Å and 6 Si at a mean 2.68 Å", "Voronoi_volume_A3": 13.2}, "guest_off_that_site_A": 0.4, "guest_to_neighbours_A": {"Co": [2.38, 2.39, 2.41], "Si": [2.53, 2.6, 2.81, 2.81, 2.89], "C": [2.95, 3.41, 3.6]}, "guest_Voronoi_volume_A3": 15.6, "largest_move_of_the_host_A": 0.57, "guest_Bader_charge_e": 0.08, "guest_Hirshfeld_moment_muB": 0.0, "segregation_energy_eV": 0.07}}, {"form": "in place of Si, 2.5 Å from the plane", "such_places_per_nm2": 2.72, "r²SCAN": {"site_without_the_guest": {"neighbours": "4 Co at a mean 2.33 Å and 6 Si at a mean 2.60 Å", "Voronoi_volume_A3": 13.0}, "guest_to_neighbours_A": {"Co": [2.39, 2.4, 2.42, 2.55], "Si": [2.57, 2.65, 2.7, 2.78, 2.81, 2.86]}, "guest_Voronoi_volume_A3": 15.0, "largest_move_of_the_host_A": 0.28, "guest_Bader_charge_e": 0.22, "guest_Hirshfeld_moment_muB": 0.0, "segregation_energy_eV": 0.23}}, {"form": "in place of Si, 2.5 Å from the plane", "such_places_per_nm2": 2.72, "r²SCAN": {"site_without_the_guest": {"neighbours": "4 Co at a mean 2.32 Å and 6 Si at a mean 2.61 Å", "Voronoi_volume_A3": 13.0}, "guest_to_neighbours_A": {"Co": [2.38, 2.4, 2.46, 2.5], "Si": [2.61, 2.65, 2.76, 2.76, 2.81, 2.82]}, "guest_Voronoi_volume_A3": 15.0, "largest_move_of_the_host_A": 0.35, "guest_Bader_charge_e": 0.26, "guest_Hirshfeld_moment_muB": 0.0, "segregation_energy_eV": 0.25}}, {"form": "in place of Si, 2.5 Å from the plane (the tightest site)", "such_places_per_nm2": 0.91, "r²SCAN": {"site_without_the_guest": {"neighbours": "4 Co at a mean 2.31 Å and 6 Si at a mean 2.59 Å", "Voronoi_volume_A3": 12.8}, "guest_to_neighbours_A": {"Co": [2.36, 2.41, 2.41, 2.41], "Si": [2.68, 2.68, 2.69, 2.73, 2.73, 2.73]}, "guest_Voronoi_volume_A3": 14.6, "largest_move_of_the_host_A": 0.13, "guest_Bader_charge_e": 0.29, "guest_Hirshfeld_moment_muB": 0.0, "segregation_energy_eV": 0.45}}], "lowest_form": {"segregation_energy_eV": {"r²SCAN": -0.43, "PBEsol": -0.5, "RPBE": -0.45}, "agreement": "The methods agree on the sign. In r²SCAN, PBEsol and RPBE the interface binds the guest. They span 0.07 eV, or 14% of the largest."}, "cohesion": {"method": "The cell is parted between its two materials by 13 Å of vacuum, with a dipole correction, and relaxed. The change in the work of separation is the guest's energy on the faces less that in its lowest form at the interface (Rice and Wang's measure), so a positive one strengthens it and a negative one embrittles it. This is ideal brittle parting, with no plasticity, and it matters only as far as the guest gathers there. r²SCAN relaxed 3 of the potential's forms on the faces. The two materials stay joined at the cell's second interface.", "lab_check": "This sort missed its lab check, of the sign of a guest's effect on adhesion. With the guest in the lowest form that counted on either face, r²SCAN (in some cases r²SCAN+rVV10) had the right sign in 12 of 13 cases where it lowers a measured adhesion, and in 6 of 11 where it raises one (3 of 11 before we found values on oxides' faces unsound, and stopped counting them). With the guest kept on the wire's face those were 9 of 13 and 9 of 11. Most of the measurements are loose, and a bare face can be far more reactive than a real one.", "doubts": ["Some of these results are doubtful; see the notes after them."], "with_the_guest_on_the_face_of_the_wire": {"form": "in place of Si, 0.5 Å beyond the outermost plane of the face of CoSi2", "r²SCAN": {"site_without_the_guest": {"neighbours": "3 Co at a mean 2.27 Å and 3 Si at a mean 2.62 Å"}, "guest_off_that_site_A": 0.54, "guest_to_neighbours_A": {"Co": [2.5, 2.5, 2.5], "Si": [2.95, 2.95, 2.98]}, "largest_move_of_the_host_A": 0.06, "guest_Bader_charge_e": 0.25, "guest_Hirshfeld_moment_muB": 0.0, "change_in_work_function_eV": -0.18, "segregation_energy_eV": -2.43}, "PBEsol": {"guest_Hirshfeld_moment_muB": 0.0}, "RPBE": {"guest_Hirshfeld_moment_muB": 0.0}, "change_in_work_of_separation_eV_per_guest": {"r²SCAN": -2.0, "PBEsol": -1.81, "RPBE": -1.82}, "at_this_coverage": {"r²SCAN": {"J_m2": -0.29, "percent_of_the_clean_work": -9.8}}, "agreement": "The methods agree on the sign. In r²SCAN, PBEsol and RPBE it lowers the work of separation of the interface. They span 0.19 eV, or 9% of the largest."}, "with_the_guest_on_the_face_of_the_other_material": {"form": "2.1 Å beyond the outermost plane of the face of SiC, with one Si site left empty on the other face", "r²SCAN": {"site_without_the_guest": {"neighbours": "3 Co at a mean 2.27 Å and 3 Si at a mean 2.62 Å"}, "guest_to_neighbours_A": {"Si": [2.71, 2.71, 2.71], "C": [2.98]}, "largest_move_of_the_host_A": 0.26, "guest_Bader_charge_e": -0.04, "guest_Hirshfeld_moment_muB": 0.04, "change_in_work_function_eV": -0.09, "segregation_energy_eV": -2.42}, "PBEsol": {"guest_Hirshfeld_moment_muB": 0.06}, "RPBE": {"guest_Hirshfeld_moment_muB": 0.05}, "change_in_work_of_separation_eV_per_guest": {"r²SCAN": -2.0, "PBEsol": -1.95, "RPBE": -2.3}, "at_this_coverage": {"r²SCAN": {"J_m2": -0.29, "percent_of_the_clean_work": -9.8}}, "agreement": "The methods agree on the sign. In r²SCAN, PBEsol and RPBE it lowers the work of this parting, which isn't the easiest. They span 0.35 eV, or 15% of the largest."}, "notes_on_the_results": {"doubts": ["In r²SCAN, PBEsol and RPBE, on the faces, the cell without the guest is magnetic, and the guest can change its moments."]}}, "structure": {"about": "The lowest form at the interface, relaxed in r²SCAN, in Å, from the guest outwards. The interface is normal to z.", "cell": [[11.276, 0.0, 0.0], [-5.638, 9.765, 0.0], [0.0, 0.0, 22.622]], "atoms": "Sb 0.00 0.00 0.00; Co -1.96 1.01 -0.94; Co 1.95 1.07 -0.94; Co -0.11 -2.36 -0.51; Si 0.41 0.32 2.40; Si 1.87 -1.17 -1.50; Si -0.03 2.18 -1.56; Si -2.01 -1.28 -1.45; C 0.91 -1.46 2.76; C -1.35 0.85 2.84; Si -0.40 -2.66 2.01; Si -2.67 -0.39 2.21; Si -3.61 -0.18 0.02; Si -1.89 3.12 -0.12; Si 1.80 3.18 -0.12; C 1.72 1.57 2.83; Si -0.03 -2.26 -2.92; Si 1.82 -3.27 -0.08; Si 3.75 0.13 0.00; Si 1.86 1.03 -3.13; Si -1.90 1.01 -3.12; Si -1.76 2.59 2.18; Si 2.69 -1.99 2.07; Si -1.95 -3.43 -0.07; C -2.15 -2.13 2.75; Si 1.29 3.32 2.18; Si 3.43 1.02 2.19; Co 3.64 -2.09 -0.38; Co -1.92 -1.19 -3.69; Co -0.03 2.10 -3.80; Co 1.86 -1.17 -3.75; Co -0.06 4.30 -0.80; Si -0.03 -0.09 -4.53; Co -3.86 -2.41 -0.39; Si -3.77 2.17 -1.48; Si 3.87 2.10 -1.44; Si -0.03 -4.43 -1.46; C -0.43 3.82 2.80; C 3.89 -0.71 2.84; Si 0.87 -1.46 4.67; Si -1.35 0.84 4.72; C -0.02 -4.44 2.66; Si 3.74 -2.23 -2.89; Si -3.49 -3.32 2.07; C -4.40 0.08 2.85; Si -0.04 4.28 -3.04; Si 1.72 1.58 4.72; Si -3.82 -2.28 -2.88; C -3.54 3.02 2.72; C -0.88 -0.93 5.28; C 3.04 -3.75 2.73; Si -2.17 -2.17 4.64; Co -5.47 1.03 -0.39; Si -4.90 1.76 2.06; Co 3.78 2.10 -3.70; C -0.02 2.08 5.30; C 2.14 -0.19 5.30; Co -3.80 2.10 -3.76; Co -0.03 -4.42 -3.71; Co -3.78 4.36 -0.49; Si 1.87 3.19 -4.53; Si -1.92 3.20 -4.53; Si 3.69 -4.34 -1.42; Si 5.62 -1.15 -1.31; Si 3.78 -0.07 -4.53; Si 1.85 -3.32 -4.51; Si -3.80 -0.11 -4.53; Si -1.92 -3.34 -4.51; C 2.55 4.64 2.72; Si -0.45 3.83 4.69; Si 3.87 -0.70 4.72; Si 5.61 -1.19 2.35; C -3.08 1.34 5.31; C 1.28 -3.21 5.25; Si -1.88 -1.14 -5.97; Si -0.02 -4.44 4.58; Si -5.63 1.00 -2.88; Si 5.44 -3.39 0.01; Si -0.03 2.10 -6.06; Si -3.79 4.28 -2.93; Si -5.58 3.19 -0.06; Si 1.93 -1.11 -6.03; Si -4.38 0.09 4.72; Si -3.92 4.76 1.99; Si -3.52 3.07 4.63; Si 3.02 -3.72 4.63; C 3.01 2.84 5.28; Si 4.81 -4.19 2.19; C -1.74 -3.92 5.24; C -3.90 -1.67 5.28; Co 5.61 -1.16 -3.62; Co 3.71 -4.38 -3.69; Co 0.00 -0.04 -6.85; Si 2.58 4.61 4.63; C -2.19 4.31 5.27; C 4.31 -2.46 5.28; Si -0.90 -0.92 7.19; C 6.07 -2.91 2.84; Si 3.70 2.10 -5.97; Si -3.77 2.00 -6.04; C 5.15 0.59 5.29; Si -0.03 -4.42 -5.97; Si -0.02 2.08 7.18; Si 2.13 -0.21 7.19; C -6.59 2.33 2.74; Si 0.03 -2.23 -7.28; Co 1.81 3.18 -6.85; Co -1.89 3.14 -6.85; Co -1.92 -3.28 -6.82; C 0.39 0.32 7.79; Co -3.74 -0.20 -6.87; Co 1.90 -3.35 -6.82; Co 3.81 0.02 -6.87; Si 5.59 -3.31 -4.52; Si -5.66 3.18 -4.52; Si -3.09 1.35 7.19; Si 1.28 -3.20 7.16; Si 1.89 1.00 -7.67; Si -1.92 0.97 -7.67; Si 6.07 -2.93 4.72; C -5.24 3.58 5.24; C -0.44 -2.68 7.79; C -2.64 -0.38 7.81; Si 3.02 2.82 7.18; Si 5.61 -1.17 -5.99; Si -3.91 -1.66 7.16; Si 3.74 -4.45 -5.97; Si -1.74 -3.92 7.15; Si -6.55 2.34 4.63; Si -7.02 4.11 2.00; C -1.75 2.59 7.79; C 2.59 -1.97 7.78; C 1.29 3.32 7.79; Co -7.46 4.20 -0.50; C 3.41 1.04 7.81; Si -2.18 4.34 7.18; Si 4.32 -2.46 7.16; Si 3.68 -2.11 -7.65; Si -0.04 4.28 -7.67; Si 5.15 0.58 7.16; Si 7.51 -4.48 -1.45; Si -3.89 -2.37 -7.66; Si -0.04 0.01 -9.11; Si -7.54 4.26 -2.92; C -3.46 -3.40 7.77; Si -3.80 4.21 -7.28; C -4.84 1.84 7.78; Co 5.49 -3.32 -6.87; Co -5.71 3.14 -6.83; Co 7.49 -4.41 -3.73; Si -5.51 0.97 -7.66; Si -5.24 3.59 7.15; C 5.61 -1.18 7.70; C 6.50 -4.68 5.29; Si 0.40 0.31 9.67; Co -0.27 -2.29 -9.43; Si 1.81 -3.08 -9.09; Si 1.78 3.10 -9.11; Si -1.81 3.13 -9.11; Si -3.66 -0.40 -9.13; Si 3.94 0.17 -9.13; C -3.93 4.82 7.79; Si -2.11 -3.52 -9.09; Si -0.42 -2.66 9.69; C 4.79 -4.19 7.81; Si -2.67 -0.32 9.73; Si -1.76 2.60 9.67; Si 2.65 -2.00 9.67; Si 1.30 3.33 9.67; Co -1.94 0.90 -10.09; Co 1.96 1.01 -10.09; Si 3.38 0.99 9.73; C 0.92 -1.43 10.22; C -1.31 0.90 10.35; Si 7.40 -4.39 -6.02; C 1.64 1.55 10.35; C -2.14 -2.06 10.25; Si 1.33 -1.25 -10.60; Si 6.52 -4.68 7.18; Co 3.49 -1.76 -10.05; Si -3.47 -3.33 9.67; Si -2.05 -1.58 -10.55; Si -0.02 2.08 -10.72; Co -0.09 4.33 -10.09; Si -4.90 1.80 9.67; Si -5.41 3.07 -9.09; C -0.40 3.79 10.35; C 3.93 -0.79 10.29; Si 5.28 -3.30 -9.13; Co -3.69 4.48 -9.43; Si 5.61 -1.18 9.55; C -6.97 4.09 7.79; C -4.48 0.09 10.29; C -3.54 3.02 10.22; C -0.02 -4.43 10.33; Si -0.02 -4.43 -10.37; Co -5.11 0.96 -10.05; C 3.09 -3.79 10.25; Si -7.59 4.30 -7.29; Si -3.59 2.57 -10.60; Si -3.93 4.79 9.69; C 2.55 4.65 10.22; Si 4.16 2.15 -10.55; Si 4.85 -4.20 9.73; Si 3.46 -4.10 -10.55; Si 5.61 -1.18 -10.61; C 6.12 -2.83 10.29; C -6.66 2.32 10.25; Si -7.00 4.10 9.69; Co -7.39 4.05 -9.43; Co 7.18 -2.72 -10.05; Si 7.82 -4.85 -10.60"}, "run_times": ["relaxations with the learned potential PET-MAD, which propose the guest's sites, 3 runs (96 to 212 atoms): 59 to 774 s each on 16 vCPUs (AMD EPYC, Intel Xeon).", "r²SCAN relaxation, 12 runs (96 to 212 atoms): 70 to 976 s each on 8 vCPUs (AMD EPYC, Intel Xeon).", "r²SCAN single point, with a search for lower electronic states, in the DFT code, 2 runs (96 atoms): 396 to 477 s each on 8 vCPUs (AMD EPYC).", "PBEsol stresses of the perfect crystal, for its lattice, in the DFT code (3 atoms): 6 s on 16 vCPUs (AMD EPYC).", "PBEsol single point, with a search for lower electronic states, in the DFT code, 2 runs (96 atoms): 176 to 324 s each on 8 vCPUs (AMD EPYC, Intel Xeon).", "RPBE stresses of the perfect crystal, for its lattice, in the DFT code (3 atoms): 6 s on 16 vCPUs (AMD EPYC).", "RPBE single point, with a search for lower electronic states, in the DFT code, 2 runs (96 atoms): 163 to 183 s each on 8 vCPUs (AMD EPYC).", "r²SCAN single point, with a search for lower electronic states, in the DFT code, 8 runs (212 atoms): 628 to 2,227 s each on 16 vCPUs (AMD EPYC, Intel Xeon).", "PBEsol single point, with a search for lower electronic states, in the DFT code, 2 runs (212 atoms): 337 to 523 s each on 16 vCPUs (AMD EPYC, Intel Xeon).", "RPBE single point, with a search for lower electronic states, in the DFT code, 2 runs (212 atoms): 279 to 403 s each on 16 vCPUs (AMD EPYC).", "r²SCAN relaxation, 4 runs (212 atoms): 298 to 801 s each on 16 vCPUs (AMD EPYC, Intel Xeon).", "r²SCAN relaxation, 3 runs (212 atoms): 20 to 34 s each on one H100.", "r²SCAN single point, with a search for lower electronic states, in the DFT code, 2 runs (212 atoms): 37 to 103 s each on one H200.", "r²SCAN relaxation (212 atoms): 20 s on one H200.", "r²SCAN single point, with a search for lower electronic states, in the DFT code, 4 runs (212 atoms): 36 to 69 s each on one H100.", "PBEsol single point, with a search for lower electronic states, in the DFT code, 2 runs (212 atoms): 30 to 62 s each on one H100.", "PBEsol single point, with a search for lower electronic states, in the DFT code (212 atoms): 22 s on one H200.", "RPBE single point, with a search for lower electronic states, in the DFT code, 2 runs (212 atoms): 22 to 49 s each on one H100.", "RPBE single point, with a search for lower electronic states, in the DFT code (212 atoms): 21 s on one H200."]}